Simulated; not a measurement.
{"formula": "Na2CuP", "space_group": "Cmcm", "property": "Bader charges", "method": {"name": "r²SCAN, with Bader's analysis of the density", "program": "our DFT code", "known_error": "In our tests on over 100 crystals, our DFT code's and VASP's mean charges of an element differed by 0.01 e in the median, and by about 0.3 e at most, in perchlorates, where our DFT code's match a calculation with all the electrons."}, "notes": ["A Bader charge is not an oxidation state: in a salt it's usually smaller, and in an alloy it also counts how the atoms share the space.", "Our own script averages the atoms' charges, and gives any maximum of the density on a bond between two like atoms of a non-metal or metalloid to those atoms."], "values": {"mean_charges_e": {"Na": 0.81, "Cu": -0.15, "P": -1.47}, "mean_basin_volumes_Å3": {"Na": 9.9, "Cu": 21.7, "P": 36.0}}, "structure": {"cell": {"a": 8.632, "b": 6.928, "c": 5.186}, "sites": [["Na", "8g", 0.1728, 0.3573, 0.25], ["Cu", "4a", 0, 0, 0], ["P", "4c", 0, 0.7398, 0.25]], "relaxed_in": "r²SCAN", "starting_structure": "a measured one from the Crystallography Open Database"}, "ground_state": {"method": "r²SCAN", "program": "our DFT code", "energy_above_hull_meV_per_atom": 0, "magnetic_order": "none"}, "notes_on_the_results": {"notes": ["The remaining notes are on the crystal's structure and ground state.", "At its size, the gap in r²SCAN is typically 20 to 40% too narrow, by our tests, and can be under half the real one."]}, "run_times": {"this_property": ["Our DFT code, r²SCAN single point with Bader charges (8 atoms, 240 k-points): 14 s on 4 vCPUs (AMD EPYC)."]}}